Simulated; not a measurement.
{"formula": "Ag2SnTeSe2", "space_group": "Cmc2_1", "property": "Bader charges", "method": {"name": "r²SCAN+rVV10, with Bader's analysis of the density", "program": "our DFT code", "known_error": "In our tests on over 100 crystals, our DFT code's and VASP's mean charges of an element differed by 0.01 e in the median, and by about 0.3 e at most, in perchlorates, where our DFT code's match a calculation with all the electrons."}, "notes": ["A Bader charge is not an oxidation state: in a salt it's usually smaller, and in an alloy it also counts how the atoms share the space.", "Our own script averages the atoms' charges, and gives any maximum of the density on a bond between two like atoms of a non-metal or metalloid to those atoms.", "The values leave out spin–orbit coupling.", "The remaining notes are on the crystal's structure and ground state.", "The ground state's two gaps alone don't show whether spin–orbit coupling has inverted the bands.", "r²SCAN+rVV10 puts Cu's and Ag's filled d levels too high, so such a compound's gap is typically 0.6 to 1.1 eV too narrow, and can close."], "structure": {"cell": {"a": 12.779, "b": 7.556, "c": 7.248}, "sites": [["Ag", "8b", 0.1723, 0.1536, 0], ["Sn", "4a", 0, 0.3169, 0.453], ["Te", "4a", 0, 0.3264, 0.8441], ["Se", "8b", 0.1683, 0.1681, 0.3607]], "relaxed_in": "r²SCAN+rVV10", "starting_structure": "a calculated one from the Alexandria database"}, "values": {"mean_charges_e": {"Ag": 0.29, "Sn": 1.06, "Te": -0.38, "Se": -0.63}, "mean_basin_volumes_Å3": {"Ag": 24.3, "Sn": 23.7, "Te": 39.5, "Se": 31.6}}, "ground_state": {"method": "r²SCAN+rVV10", "program": "our DFT code", "energy_above_hull_meV_per_atom": 61, "magnetic_order": "none"}, "run_times": {"this_property": ["Our DFT code, r²SCAN+rVV10 single point with Bader charges (12 atoms, 5×5×5 k-mesh): 32 s on 4 vCPUs (AMD EPYC)."]}}